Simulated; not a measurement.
{"formula": "Y3TaO7", "space_group": "P1", "property": "relaxed structure and formation energy", "method": {"name": "r²SCAN", "program": "dft", "known_error": "On oxides and halides in our tests, it missed measured formation enthalpies by 0.07 eV per atom and volumes by 1% on average. Its competing phases and elements may have used any of our builds. Put on one zero, their energies agreed within 0.13 meV per atom in nine of ten, but about one magnetic run in fifty ended in another state."}, "notes": ["A learned potential took the relaxation's first steps, and DFT finished it. No distortion of lower symmetry was looked for, except any that an order of spins or orbitals brings, so the crystal may be unstable against one.", "The values with spin–orbit coupling rest on a further run, with no atom moved. All the others leave it out.", "The hull is built from a list of measured and predicted phases of these elements, in the same method. Most of those were relaxed by a learned potential and then loosely by DFT, which in a few left the potential's cell as it was.", "In our tests the cohesive energies of 22 transition metals missed by 0.4 eV per atom on average, and a compound carries its elements' errors in proportion.", "A label such as Y1 counts that element's sites, in the structure's order.", "The formation energy is relative to hcp Y (ferromagnetic in r²SCAN, unlike the real metal; the moments lower that metal by about 40 meV per Y atom), bcc Ta and O₂ molecules.", "In a wide-gap oxide of Ti, V, Nb, Ta, Mo or W, the gap in r²SCAN is typically 0 to 15% below the measured edge of absorption, by our tests."], "values": {"formation_energy_eV_per_atom": -3.604, "energy_above_hull_meV_per_atom": 112, "cohesive_energy_eV_per_atom": 7.26, "band_gap_eV": 4.0, "gap_is_direct": false, "least_direct_gap_eV": 4.05, "density_g_per_cm3": 6.22, "volume_Å3_per_atom": 13.59, "magnetic_order": "none", "formation_energy_with_spin_orbit_eV_per_atom": -3.603, "band_gap_with_spin_orbit_eV": 3.9, "least_direct_gap_with_spin_orbit_eV": 3.97, "dimensions_of_bonding": 3, "is_polar": true, "nearest_neighbours_Å": {"Ta–O": 1.84, "Y–O": 2.12}, "neighbours": {"Y1 and Y4": "6 O at 2.14 to 2.53 Å [YO₆ octahedron, uneven bonds, angles 70 to 117°]", "Y2": "5 O at 2.12 to 2.34 Å [distorted YO₅ square pyramid]", "Y3 and Y6": "8 O at 2.21 to 2.72 Å", "Y5": "6 O at 2.17 to 2.34 Å [YO₆ octahedron, angles 74 to 116°]", "Ta1": "6 O at 1.90 to 2.21 Å [TaO₆ octahedron, uneven bonds, angles 76 to 101°]", "Ta2": "5 O at 1.84 to 2.03 Å", "O1 and O14": "4 Y (3 at 2.12 to 2.24 and 1 at 2.60 to 2.72 Å)", "O2": "1 Ta at 1.92 Å and 2 Y at 2.20 and 2.57 Å", "O3 and O11": "1 Ta at 2.00 to 2.21 Å and 3 Y at 2.23 to 2.54 Å", "O4": "1 Ta at 1.93 Å and 3 Y (1 at 2.35, 1 at 2.42 and 1 at 2.52 Å)", "O5 and O10": "4 Y at 2.20 to 2.32 Å", "O6 and O9": "2 Ta at 2.02 to 2.07 Å (131 to 138° apart) and 1 Y at 2.35 Å", "O7, O8 and O13": "1 Ta at 1.84 to 1.91 Å and 2 Y at 2.18 to 2.44 Å", "O12": "4 Y (2 at 2.19 to 2.21 and 2 at 2.53 to 2.54 Å, the nearest two 160° apart)"}, "shortest_distances_of_other_pairs_Å": {"Y–Y": 3.31, "Y–Ta": 3.35, "Ta–Ta": 3.7}, "lowest_mixture_of_other_formulas": [{"formula": "YTaO4", "space_group": "P2/c", "share_of_atoms": 0.545, "formation_energy_eV_per_atom": -3.563, "structure_is_from": "the Materials Project"}, {"formula": "Y2O3", "space_group": "Ia-3", "share_of_atoms": 0.455, "formation_energy_eV_per_atom": -3.871, "structure_is_from": "the Materials Project"}], "energy_above_that_mixture_meV_per_atom": 99}, "measured": ["Measured on Y3TaO7 (C2221): volume 13.17 Å³/atom (diffraction)."], "structure": {"cell": {"a": 5.601, "b": 7.506, "c": 8.004, "alpha": 62.66, "beta": 89.79, "gamma": 89.76}, "sites": [["Y", "1a", 0, 0, 0], ["Y", "1a", 0.0055, 0.5077, 0.9671], ["Y", "1a", 0.049, 0.6314, 0.434], ["Y", "1a", 0.4901, 0.0778, 0.1946], ["Y", "1a", 0.544, 0.5778, 0.2011], ["Y", "1a", 0.9754, 0.1373, 0.4268], ["Ta", "1a", 0.481, 0.2388, 0.6525], ["Ta", "1a", 0.5097, 0.7384, 0.6685], ["O", "1a", 0.1454, 0.2127, 0.0988], ["O", "1a", 0.1799, 0.102, 0.7272], ["O", "1a", 0.2708, 0.3647, 0.3905], ["O", "1a", 0.2716, 0.8936, 0.4853], ["O", "1a", 0.3013, 0.8144, 0.1895], ["O", "1a", 0.3671, 0.5034, 0.6472], ["O", "1a", 0.3845, 0.6544, 0.9059], ["O", "1a", 0.6253, 0.1495, 0.8928], ["O", "1a", 0.6371, 0.0105, 0.6185], ["O", "1a", 0.7238, 0.3224, 0.1764], ["O", "1a", 0.7478, 0.3969, 0.4841], ["O", "1a", 0.8082, 0.8949, 0.3174], ["O", "1a", 0.8257, 0.6308, 0.6962], ["O", "1a", 0.8944, 0.6956, 0.0894]], "relaxed_in": "r²SCAN", "before_relaxation": {"source": "a calculated one from the Alexandria database", "space_group": "P1", "cell": {"a": 5.646, "b": 7.581, "c": 8.116, "alpha": 62.51, "beta": 89.93, "gamma": 89.78}, "sites": [["Y", "1a", 0, 0, 0], ["Y", "1a", 0.001, 0.508, 0.9674], ["Y", "1a", 0.0481, 0.6317, 0.434], ["Y", "1a", 0.4903, 0.0765, 0.1931], ["Y", "1a", 0.5413, 0.5752, 0.2019], ["Y", "1a", 0.9739, 0.1374, 0.4269], ["Ta", "1a", 0.481, 0.2381, 0.6526], ["Ta", "1a", 0.5068, 0.7377, 0.6693], ["O", "1a", 0.1462, 0.2145, 0.0956], ["O", "1a", 0.1799, 0.1026, 0.7287], ["O", "1a", 0.2684, 0.364, 0.392], ["O", "1a", 0.272, 0.8957, 0.484], ["O", "1a", 0.3009, 0.8133, 0.1901], ["O", "1a", 0.3681, 0.505, 0.6454], ["O", "1a", 0.3813, 0.6533, 0.9059], ["O", "1a", 0.6257, 0.15, 0.8922], ["O", "1a", 0.6365, 0.0107, 0.6193], ["O", "1a", 0.7223, 0.3212, 0.1774], ["O", "1a", 0.7466, 0.398, 0.4835], ["O", "1a", 0.8118, 0.8973, 0.315], ["O", "1a", 0.8243, 0.6328, 0.6959], ["O", "1a", 0.8916, 0.6954, 0.0897]]}}, "notes_on_the_results": {"notes": ["Through its 5 to 8 O, each Y shares a face with 0 to 1 Y, edges with 2 to 7 Y and 0 to 2 Ta, and corners with 2 to 7 Y and 1 to 2 Ta. Through its 6 O, Ta1 shares edges with 4 Y, and corners with 4 Y and 2 Ta (Ta–O–Ta 131 to 138°). Through its 5 O, Ta2 shares an edge with 1 Y, and corners with 7 Y and 2 Ta (Ta–O–Ta 131 to 138°).", "The crystal lies 112 meV per atom above another structure of this formula, a measured one (COD 1525169) in space group C222_1. That structure has a formation energy of −3.715 eV per atom and 13.3 Å³ per atom, and is listed with 22 atoms in its primitive cell. On its own mesh of k-points, that structure's gap is 4.1 eV in r²SCAN.", "No moments survive from a start with parallel spins.", "The band gap is indirect, from the zone-boundary point k = (0, 0, 0.5) to a point near k = (0.48, −0.19, 0.24). The least direct gap lies at Γ. Here k is in the reciprocal axes of the conventional cell."]}, "run_times": {"relaxation_and_ground_state": ["The learned potential PET-MAD, first guess at the structure, which DFT may not use (22 atoms): 16 s on 4 vCPUs (AMD EPYC).", "r²SCAN single point, 2 runs (22 atoms): 14 s (36 k-points, spin-polarised) and 28 s (140 k-points) on 16 vCPUs (AMD EPYC).", "r²SCAN single point (22 atoms, 24 k-points): 19 s on 4 vCPUs (AMD EPYC).", "r²SCAN relaxation (22 atoms, 36 k-points, 7 steps): 16 s on 16 vCPUs (AMD EPYC).", "r²SCAN single point with band energies, 3 runs (22 atoms, 36 k-points): from 9 s (bands at 15 k-points) to 26 s (bands at 140 k-points) on 16 vCPUs (AMD EPYC), summing to 55 s.", "r²SCAN+SOC single point with band energies (22 atoms, 24 k-points, bands at 14 k-points): 38 s on 16 vCPUs (AMD EPYC).", "Together these used 43 vCPU-minutes."]}}